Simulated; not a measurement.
{"formula": "LaRhIrGa2", "space_group": "P4/nmm", "property": "Bader charges", "method": {"name": "r²SCAN, with Bader's analysis of the density", "program": "our DFT code", "known_error": "In our tests on over 100 crystals, our DFT code's and VASP's mean charges of an element differed by 0.01 e in the median, and by about 0.3 e at most, in perchlorates, where our DFT code's match a calculation with all the electrons."}, "notes": ["Sites are numbered by element in the order of the structure's list, and are given only where an element's atoms differ by 0.05 e or more.", "A Bader charge is not an oxidation state: in a salt it's usually smaller, and in an alloy it also counts how the atoms share the space.", "Our own script averages the atoms' charges, and gives any maximum of the density on a bond between two like atoms of a non-metal or metalloid to those atoms.", "Electrons between the atoms, as in an electride, count as an atom's unless the density has a maximum there.", "The values leave out spin–orbit coupling."], "structure": {"origin_choice": 2, "cell": {"a": 4.328, "c": 10.08}, "sites": [["La", "2c", 0.25, 0.25, 0.2414], ["Rh", "2a", 0.75, 0.25, 0], ["Ir", "2c", 0.25, 0.25, 0.6308], ["Ga", "2b", 0.75, 0.25, 0.5], ["Ga", "2c", 0.25, 0.25, 0.8797]], "relaxed_in": "r²SCAN", "starting_structure": "a calculated one from the Open Quantum Materials Database"}, "values": {"mean_charges_e": {"La": 1.65, "Rh": -0.84, "Ir": -1.51, "Ga": 0.35}, "charges_of_unlike_sites_e": {"Ga1": 0.43, "Ga2": 0.26}, "mean_basin_volumes_Å3": {"La": 20.8, "Rh": 19.9, "Ir": 25.5, "Ga": 14.1}}, "ground_state": {"method": "r²SCAN", "program": "our DFT code", "energy_above_hull_meV_per_atom": 0, "magnetic_order": "none"}, "run_times": {"this_property": ["Our DFT code, r²SCAN single point with Bader charges (10 atoms, 486 k-points): 21 s on 4 vCPUs (AMD EPYC)."]}}